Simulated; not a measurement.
{"formula": "SbSeI", "space_group": "Pnma", "property": "the optical frequencies, with the atoms that move in each", "method": {"name": "lattice dynamics at Γ, starting from the crystal as relaxed in BEEF-vdW", "program": "VASP 6.6.1", "run_in": "BEEF-vdW", "as_run": ["VASP calculated the vibrations at Γ from displacements in BEEF-vdW, for the relaxed crystal."], "in_general": "The harmonic frequencies at the zone centre of the primitive cell are calculated in the ground state's own method and magnetic order, for a metal or an insulator. They leave out the longitudinal shift, anharmonicity and the rest of the zone, so they can't show that a crystal is stable. Against 15 or more crystals' measurements, r²SCAN's and HSE06's highest frequency was typically 2 or 3% off, more if soft. Our DFT code gives the force constants, or VASP the forces on displaced atoms, from which our own scripts take them. The scripts impose the crystal's symmetry and the acoustic sum rule, and find the modes."}, "notes": ["VASP calculated the vibrations at Γ from displacements in BEEF-vdW, for the relaxed crystal."], "caution": "Some of these results are doubtful; see the notes after them.", "values": {"lowest_optical_vibration_at_Γ_in_cm⁻¹": 10, "highest_vibration_at_Γ_without_the_longitudinal_shift_in_cm⁻¹": 210}, "structure": {"cell": {"a": 9.267, "b": 4.229, "c": 11.218}, "sites": [["Sb", "4c", 0.099, 0.25, 0.1279], ["Se", "4c", 0.336, 0.25, 0.4644], ["I", "4c", 0.0282, 0.25, 0.6867]], "relaxed_in": "BEEF-vdW", "starting_structure": "a measured one from the Crystallography Open Database"}, "notes_on_the_results": {"notes": ["Optical vibrations at Γ in cm⁻¹, each with the element that has the largest share of its kinetic energy: 10 (60% Sb), 19 (55% Sb), 23 (45% I), 31 (74% I), 32 (68% I), 34 (54% Sb), 36 (96% Sb), 36 (67% I), 43 (99% Sb), 48 (89% I), 53 (69% I), 55 (56% I), 56 (58% I), 57 (92% I), 58 (96% I), 85 (43% Sb), 93 (50% Sb), 94 (56% I), 97 (60% I), 111 (75% Se), 111 (78% Se), 111 (39% Se), 115 (46% Se), 120 (95% Se), 121 (96% Se), 155 (58% Se), 165 (59% Se), 167 (55% Se), 168 (54% Sb), 200 (69% Se), 202 (70% Se), 208 (58% Se), 210 (59% Se). In a polar crystal these are the transverse frequencies.", "The lowest frequency is too near zero to tell whether the crystal would distort, since for such a vibration a real one under 20 cm⁻¹ can't be told from an imaginary one.", "Each element's frequency in cm⁻¹, if one of its atoms moved in every primitive cell, all in step, with the other atoms held, as a root mean square over sites and directions: Sb 107, Se 139 and I 63. The root mean square of all the frequencies at Γ, with the three acoustic ones as zero, is 107 cm⁻¹."], "on_the_method": {"caveats": ["The lowest frequency is too near zero to tell whether the crystal would distort, since for such a vibration a real one under 20 cm⁻¹ can't be told from an imaginary one."]}}, "run_times": {"this_calculation": ["VASP, BEEF-vdW forces in one displaced cell for Γ phonons, 24 runs (12 atoms): from 2.5 min (60 k-points) to 16 min (216 k-points) on 16 vCPUs, summing to 2.8 h."]}}